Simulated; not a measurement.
{"material": "amorphous Nb₀.₈Mg₀.₂O₁.₈₉N₀.₂₁ on 4H-SiC", "family": "amorphous insulators on GaN and silicon carbide", "design": {"channel": "4H-SiC", "host": "Nb", "guest": "Mg", "share": 0.2, "nitrogen": 0.1}, "what": "one cell of amorphous Nb₀.₈Mg₀.₂O₁.₈₉N₀.₂₁", "formula": "Mg7Nb27N7O64", "method": "Quenched from the melt with the learned potential PET-MAD, which also gave the vibrations, and relaxed with its cell in r²SCAN (our DFT code). The gap with vibrations is from one snapshot, so its difference from the gap at rest is noisy. A gap is at Γ. It passes over one filled level for every 20 anions, and up to as many empty ones that are spread over fewer than ten atoms. The optical permittivity is from r²SCAN in VASP.", "check_against_measurements": {"summary": "Barriers for holes were compared with 18 photoemission values from three groups, mostly of simple oxides on GaN. A change of insulator within one group's values was 0.63 eV off, against 1.03 eV for predicting no change, but among the metal oxides alone it was hardly better than predicting no change. Barriers for electrons failed the same check (1.6 eV off, no better than no change), and oxynitrides, the interface's own dipole and the other properties are unchecked.", "properties": {"barrier for holes": {"bar": "missed, with an error in a change of 0.63 eV, where 0.5 was allowed and predicting no change gives 1.03", "least_change_taken_as_resolved": "0.65 eV"}}, "failed": {"barrier for electrons": "an error in a change of 1.63 eV, against a bar of 0.50 and 1.60 for predicting no change"}}, "known_limit": "Against 12 measured cases on GaN and SiC, ten of this method's conduction edges were within about 0.8 eV, as often high as low. MgO's was about 3 eV too low, and that of an oxide of Al and Ti 1.5 eV too high. So a change in the barrier for electrons between insulators was no better than predicting none.", "caveats": ["By our own rule, a cell is partly crystallised if its cations' strongest Bragg peak is over half a perfect crystal's. Glassy ones have 0.15 to 0.4 of it, and some lie between.", "The hybrid's gaps of these glasses can miss those of real films by about 2 eV either way. Silica's is 9.9 eV against a measured 8.9 (Afanas'ev and Stesmans, 2000), and MgO's barriers on GaN are 2.3 eV for holes and 0.1 for electrons, against a measured 1.2 and 2.8 (Supardan and colleagues, 2019)."], "quench_ps": 14.7, "partly_crystallised": false, "gap_ev": {"r2scan": 3.128, "hse06": 4.084, "dielectric_dependent_pbe0": 4.775, "dielectric_dependent_pbe0_with_vibrations": 4.719}, "cations": {"Mg": {"anions_around": 4.571, "median_bond_angstrom": 2.025}, "Nb": {"anions_around": 5.778, "median_bond_angstrom": 1.994}}, "largest_force_left_ev_angstrom": 0.036, "structure_from_learned_potential": {"lattice_angstrom": [[11.81, 0.0, 0.0], [0.0, 11.81, 0.0], [0.0, 0.0, 11.81]], "sites_fractional": [["O", 0.7153, 0.5372, 0.7013], ["O", 0.1504, 0.9054, 0.1057], ["O", 0.0132, 0.4678, 0.787], ["O", 0.6503, 0.5985, 0.9514], ["O", 0.8962, 0.6696, 0.7596], ["O", 0.3314, 0.4741, 0.0766], ["Nb", 0.7437, 0.2643, 0.4957], ["Nb", 0.7569, 0.5327, 0.5515], ["Nb", 0.4419, 0.4923, 0.1943], ["Nb", 0.1617, 0.9713, 0.9526], ["Nb", 0.1071, 0.7406, 0.0811], ["Mg", 0.5175, 0.083, 0.4586], ["Nb", 0.4852, 0.9997, 0.1723], ["N", 0.6381, 0.1604, 0.5699], ["O", 0.4248, 0.7518, 0.4335], ["O", 0.8223, 0.3414, 0.639], ["Nb", 0.9679, 0.4414, 0.9691], ["N", 0.8111, 0.4253, 0.8796], ["O", 0.9562, 0.2759, 0.9166], ["Nb", 0.2665, 0.2192, 0.0901], ["O", 0.2719, 0.7093, 0.9609], ["O", 0.5694, 0.8845, 0.118], ["O", 0.5481, 0.0764, 0.2953], ["Mg", 0.6722, 0.438, 0.0234], ["O", 0.1967, 0.2898, 0.2275], ["O", 0.7195, 0.2099, 0.8375], ["O", 0.2002, 0.8264, 0.3569], ["O", 0.1036, 0.075, 0.299], ["O", 0.1135, 0.666, 0.7994], ["O", 0.4467, 0.6955, 0.162], ["Nb", 0.5818, 0.7069, 0.0779], ["Nb", 0.8196, 0.3811, 0.2573], ["O", 0.5967, 0.0329, 0.8559], ["Nb", 0.0374, 0.5718, 0.6747], ["O", 0.5517, 0.1289, 0.0717], ["O", 0.7079, 0.7509, 0.8078], ["N", 0.4039, 0.6417, 0.6181], ["O", 0.9309, 0.4056, 0.1111], ["Nb", 0.6762, 0.0924, 0.7204], ["O", 0.9519, 0.2831, 0.2902], ["O", 0.9221, 0.5451, 0.5688], ["N", 0.1493, 0.3662, 0.9592], ["O", 0.2165, 0.8813, 0.8062], ["Nb", 0.8508, 0.2855, 0.786], ["O", 0.265, 0.8793, 0.579], ["O", 0.626, 0.381, 0.5534], ["O", 0.5831, 0.536, 0.1351], ["Mg", 0.123, 0.8597, 0.4995], ["O", 0.8711, 0.1608, 0.4807], ["O", 0.299, 0.5272, 0.8246], ["Mg", 0.2148, 0.9659, 0.2472], ["O", 0.0433, 0.9969, 0.5626], ["O", 0.0901, 0.2236, 0.4903], ["Nb", 0.2254, 0.5042, 0.962], ["O", 0.9856, 0.7378, 0.1674], ["O", 0.0889, 0.5784, 0.0129], ["O", 0.0775, 0.0491, 0.8393], ["N", 0.3758, 0.8943, 0.237], ["O", 0.8018, 0.4187, 0.4322], ["O", 0.5102, 0.7799, 0.9406], ["Nb", 0.4668, 0.5845, 0.4672], ["O", 0.3759, 0.2275, 0.9705], ["O", 0.4743, 0.3459, 0.2261], ["O", 0.3324, 0.9524, 0.9699], ["O", 0.779, 0.7089, 0.5615], ["O", 0.2348, 0.2342, 0.7746], ["Nb", 0.501, 0.2917, 0.6126], ["Nb", 0.9853, 0.1349, 0.5877], ["Nb", 0.0902, 0.2226, 0.3298], ["Nb", 0.7772, 0.5887, 0.8543], ["N", 0.1607, 0.1316, 0.0128], ["O", 0.054, 0.8359, 0.9378], ["Mg", 0.8528, 0.6504, 0.1432], ["Nb", 0.3321, 0.5065, 0.6652], ["O", 0.0645, 0.7466, 0.6119], ["Nb", 0.0741, 0.8108, 0.7632], ["O", 0.2169, 0.6907, 0.1812], ["Nb", 0.5279, 0.1952, 0.9227], ["O", 0.7179, 0.3349, 0.1463], ["O", 0.6977, 0.9306, 0.6834], ["O", 0.8802, 0.5959, 0.9835], ["Mg", 0.5977, 0.23, 0.2128], ["O", 0.7061, 0.2556, 0.3426], ["O", 0.406, 0.4436, 0.5231], ["Nb", 0.1162, 0.2163, 0.8571], ["N", 0.3874, 0.5685, 0.3263], ["O", 0.3311, 0.1024, 0.1694], ["O", 0.4247, 0.3841, 0.7215], ["O", 0.9294, 0.8851, 0.7323], ["O", 0.4407, 0.8384, 0.7483], ["O", 0.0126, 0.2334, 0.7184], ["Nb", 0.3602, 0.8159, 0.8938], ["O", 0.495, 0.9444, 0.5388], ["O", 0.8391, 0.1173, 0.6972], ["O", 0.5228, 0.1917, 0.7483], ["Nb", 0.3301, 0.7527, 0.2893], ["Nb", 0.8017, 0.7987, 0.6884], ["Mg", 0.5937, 0.8711, 0.821], ["O", 0.572, 0.3351, 0.9494], ["O", 0.625, 0.5848, 0.4611], ["O", 0.8179, 0.5315, 0.2466], ["O", 0.422, 0.2105, 0.5114], ["O", 0.7164, 0.7333, 0.1394], ["O", 0.1769, 0.5139, 0.615], ["Nb", 0.4056, 0.8299, 0.586]]}, "structure_after_r2scan": {"lattice_angstrom": [[11.992, 0.14, 0.384], [0.14, 11.356, -0.219], [0.384, -0.219, 11.798]], "sites_fractional": [["O", 0.722, 0.5448, 0.7072], ["O", 0.1523, 0.9069, 0.1241], ["O", 0.9804, 0.4411, 0.7639], ["O", 0.6584, 0.6093, 0.9658], ["O", 0.9026, 0.6692, 0.7605], ["O", 0.3134, 0.4551, 0.0681], ["Nb", 0.7544, 0.265, 0.4856], ["Nb", 0.7633, 0.5367, 0.5515], ["Nb", 0.423, 0.4848, 0.1866], ["Nb", 0.1673, 0.9601, 0.9641], ["Nb", 0.1021, 0.7402, 0.1202], ["Mg", 0.5405, 0.0752, 0.4477], ["Nb", 0.479, 0.9994, 0.161], ["N", 0.6487, 0.162, 0.5586], ["O", 0.4292, 0.7594, 0.4348], ["O", 0.8333, 0.3451, 0.6232], ["Nb", 0.9688, 0.4517, 0.9617], ["N", 0.8056, 0.4294, 0.888], ["O", 0.957, 0.2745, 0.9055], ["Nb", 0.2756, 0.2274, 0.0832], ["O", 0.2452, 0.7066, 0.9977], ["O", 0.5523, 0.8861, 0.0541], ["O", 0.5561, 0.0677, 0.2786], ["Mg", 0.6764, 0.4367, 0.0255], ["O", 0.1987, 0.306, 0.2219], ["O", 0.7223, 0.2217, 0.8288], ["O", 0.2157, 0.8415, 0.3796], ["O", 0.1068, 0.0871, 0.2923], ["O", 0.0888, 0.6186, 0.8306], ["O", 0.4187, 0.6819, 0.1532], ["Nb", 0.5633, 0.7045, 0.0807], ["Nb", 0.8124, 0.3826, 0.2434], ["O", 0.6065, 0.0343, 0.842], ["Nb", 0.0367, 0.5559, 0.6676], ["O", 0.556, 0.1345, 0.0607], ["O", 0.707, 0.7746, 0.8142], ["N", 0.4034, 0.6527, 0.6157], ["O", 0.9256, 0.4057, 0.0987], ["Nb", 0.6832, 0.1018, 0.7111], ["O", 0.9482, 0.2903, 0.2757], ["O", 0.9353, 0.5402, 0.5593], ["N", 0.1428, 0.3842, 0.9232], ["O", 0.2005, 0.8334, 0.8108], ["Nb", 0.8648, 0.2919, 0.7735], ["O", 0.2812, 0.9081, 0.5931], ["O", 0.6371, 0.3882, 0.5612], ["O", 0.566, 0.5273, 0.1344], ["Mg", 0.143, 0.8537, 0.5357], ["O", 0.879, 0.1563, 0.4635], ["O", 0.3126, 0.585, 0.8261], ["Mg", 0.2249, 0.9719, 0.2586], ["O", 0.0479, 0.9955, 0.5503], ["O", 0.086, 0.2464, 0.4795], ["Nb", 0.2171, 0.5201, 0.9602], ["O", 0.965, 0.7447, 0.1886], ["O", 0.0829, 0.5735, 0.0461], ["O", 0.0885, 0.0332, 0.8495], ["N", 0.3879, 0.8926, 0.2384], ["O", 0.8065, 0.4274, 0.4209], ["O", 0.4797, 0.7282, 0.9324], ["Nb", 0.4744, 0.5905, 0.467], ["O", 0.382, 0.2253, 0.9577], ["O", 0.4614, 0.3344, 0.2141], ["O", 0.3226, 0.9232, 0.9544], ["O", 0.7901, 0.7078, 0.5644], ["O", 0.2386, 0.2115, 0.7645], ["Nb", 0.5087, 0.296, 0.6078], ["Nb", 0.991, 0.1402, 0.5705], ["Nb", 0.0858, 0.2405, 0.3193], ["Nb", 0.7802, 0.591, 0.8562], ["N", 0.1717, 0.136, 0.0131], ["O", 0.0455, 0.8303, 0.9663], ["Mg", 0.8295, 0.6746, 0.1437], ["Nb", 0.3351, 0.5106, 0.6684], ["O", 0.0859, 0.7266, 0.6392], ["Nb", 0.0487, 0.7786, 0.8052], ["O", 0.1983, 0.6864, 0.2243], ["Nb", 0.5385, 0.2057, 0.9178], ["O", 0.7191, 0.3229, 0.1354], ["O", 0.7275, 0.9447, 0.6521], ["O", 0.8837, 0.6138, 0.9803], ["Mg", 0.5998, 0.2265, 0.2069], ["O", 0.7041, 0.2629, 0.3364], ["O", 0.4238, 0.4429, 0.5279], ["Nb", 0.1191, 0.204, 0.8512], ["N", 0.3868, 0.5657, 0.3327], ["O", 0.3393, 0.1036, 0.1597], ["O", 0.414, 0.3861, 0.7278], ["O", 0.9336, 0.8821, 0.7491], ["O", 0.4407, 0.8441, 0.7598], ["O", 0.025, 0.2208, 0.71], ["Nb", 0.3419, 0.7616, 0.8769], ["O", 0.5173, 0.945, 0.5433], ["O", 0.8487, 0.1288, 0.6863], ["O", 0.5317, 0.2003, 0.7431], ["Nb", 0.3321, 0.7475, 0.3034], ["Nb", 0.8045, 0.8101, 0.6926], ["Mg", 0.5681, 0.8726, 0.871], ["O", 0.565, 0.355, 0.9484], ["O", 0.6297, 0.5918, 0.4697], ["O", 0.7894, 0.5364, 0.2264], ["O", 0.4404, 0.2077, 0.5064], ["O", 0.6779, 0.7436, 0.1629], ["O", 0.1865, 0.4938, 0.6257], ["Nb", 0.4158, 0.844, 0.5986]]}, "run_times": ["r²SCAN and HSE06 on the channel's crystal in our DFT code (8 atoms): 8 s on 16 vCPUs (Intel Xeon).", "melt, quench and vibrations of the glass with PET-MAD, 6 runs (105 atoms): 1,628 to 2,137 s each on 4 vCPUs (AMD EPYC).", "r²SCAN relaxation of the glass in our DFT code, 6 runs (105 atoms): 255 to 582 s each on 16 vCPUs (AMD EPYC, Intel Xeon).", "levels of the glass in our DFT code, once with HSE06 and twice with dielectric-dependent PBE0, 6 runs (105 atoms): 247 to 848 s each on 16 vCPUs (AMD EPYC, Intel Xeon).", "melt and quench of the insulator on the channel with PET-MAD, 10 runs (272 atoms): 800 to 2,025 s each on 16 vCPUs (AMD EPYC, Intel Xeon).", "r²SCAN relaxation of the stack in our DFT code, 10 runs (368 atoms): 185 to 612 s each on 16 vCPUs (AMD EPYC, Intel Xeon)."]}